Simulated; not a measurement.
{"formula": "Ta2WGe6", "space_group": "C222", "property": "electric field gradients and quadrupole couplings", "method": {"name": "r²SCAN", "program": "dft", "known_error": "In our tests on 74 crystals, 83 quadrupole couplings of various elements lay typically 10% from the measured ones, and within 25% four times in five, though small ones can be far off."}, "notes": ["The gradients are for atoms at rest. Vzz is the tensor's principal value of largest size. A coupling is the size of eQVzz/h, for the isotope's tabulated quadrupole moment Q (Stone, IAEA, INDC(NDS)-0833, 2021). A site's number counts its element's sites in the structure's order.", "Spin–orbit coupling is left out, which can move the gradients at and beside Ta and W. In our tests it moved some heavy elements' by next to nothing, and Bi's in Bi₂Se₃ by over half.", "We haven't compared a gradient at W with measurement, so the known error doesn't cover it."], "caution": "Some of these results are doubtful; see the notes after them.", "values": {"sites": {"Ta": {"Vzz_1e21_V_per_m2": 4.6, "asymmetry": 0.47, "isotope": "181Ta", "quadrupole_coupling_size_MHz": 353, "highest_NQR_line_MHz": 73.9}, "W": {"Vzz_1e21_V_per_m2": 5.09, "asymmetry": 0.1}, "Ge1": {"Vzz_1e21_V_per_m2": -11.0, "asymmetry": 0.4, "Vzz_axis": "at 60° to its shortest bond (to Ge)", "isotope": "73Ge", "quadrupole_coupling_size_MHz": 51.9, "highest_NQR_line_MHz": 8.54}, "Ge2": {"Vzz_1e21_V_per_m2": -7.99, "asymmetry": 0.9, "Vzz_axis": "at 69° to its shortest bond (to Ge)", "isotope": "73Ge", "quadrupole_coupling_size_MHz": 37.9, "highest_NQR_line_MHz": 5.88}}}, "structure": {"cell": {"a": 4.914, "b": 8.587, "c": 6.702}, "sites": [["Ta", "4k", 0.25, 0.25, 0.6645], ["W", "2a", 0, 0, 0], ["Ge", "4g", 0, 0.3346, 0], ["Ge", "8l", 0.2463, 0.4195, 0.3311]], "relaxed_in": "r²SCAN", "starting_structure": "a calculated one from the Alexandria database"}, "ground_state": {"method": "r²SCAN", "program": "dft", "energy_above_hull_meV_per_atom": 90, "magnetic_order": "none"}, "notes_on_the_results": {"notes": ["By Löwdin's projections, Ge1's p orbital along the axis of Vzz holds 1.00 electrons, and the two across it 0.87 each on average; Ge2's p orbital along the axis of Vzz holds 0.99 electrons, and the two across it 0.88 each on average. These counts move charge from anions to cations, so they compare only between sites with like neighbours, and to about 0.03 electron. In our tests an imbalance of under 0.2 electron followed the gradient poorly.", "At Ta and W, a coarser mesh of k-points may change the gradient by up to a quarter, or by 0.04 × 10²¹ V/m² where it is small.", "Where the asymmetry is near 1, Vzz's sign and axis say little."]}, "run_times": {"this_property": ["r²SCAN single point with electric field gradients, 2 runs (9 atoms): 20 s (1,350 k-points) and 37 s (2,880 k-points) on 16 vCPUs (AMD EPYC).", "r²SCAN single point (9 atoms, 600 k-points): 38 s on 4 vCPUs (AMD EPYC).", "Together these used 18 vCPU-minutes."]}}